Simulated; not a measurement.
{"title": "A matched pair for the selective deposition of Mo: MoO₂Cl₂, with benzotriazole as the inhibitor, on Mo(110) and on Si₃N₄", "precursor": "MoO₂Cl₂ [dichlorodioxomolybdenum]", "inhibitor": "benzotriazole", "co-reactant": "H₂ [hydrogen]", "series": ["Selective deposition: MoO₂Cl₂ [dichlorodioxomolybdenum], after each inhibitor, on two surfaces. The first is bare Mo(110), and the second is amorphous Si₃N₄ with 4.3 NH₂ and 4.3 NH per nm²"], "method": "Plane-wave PAW DFT, on periodic slabs. Learned potentials quenched any glass and proposed the poses and paths, and r²SCAN+rVV10 refined the lowest, so it gives the structures, bond lengths and charges. The other functionals' energies are single points on those structures, with hybrids only where the slab has a gap. A lower pose or path may exist, and only a few sorts of first reaction were searched. On a layer those were up to three sorts at what is left of the surface, and one attack on the inhibitor.", "known_errors": "Such calculations failed our test of whether they predict a measured selectivity. A kinetic rule, which we fixed beforehand, turned their energies into a call of growth on one surface, on the other, or with no selectivity. It was right for 22 of 50 published cases (44%), where always saying “no selectivity” is right for 25. Of the 25 selective cases it got 6 and had 3 backwards, and it called 9 of the other 25 selective. Where all the functionals agreed it was right for 19 of 38. On 24 further cases it got 11, as does that same guess. This tests the slabs, the energies and that rule together, and says nothing of any one energy's accuracy. The simpler comparisons of rates that are given here weren't tested themselves, and neither they nor the methods' agreement should be read as a forecast of whether or where a film grows. Each surface is one small, ideal patch, which is taken to stay as it is. A rate is that of the most reactive site that was found, however scarce, so a face with few such sites can seem as reactive as one with many. Steps, grain boundaries, dirt, later reactions, the precursor's decomposition in the gas and the growth of nuclei are left out, so a ratio of first steps' rates isn't a film's selectivity. This method's transition states missed our check against measurements: r²SCAN+rVV10 put 18 of 19, mostly of small molecules on silicon and metals, lower against the gas than experiments do, and was off by 0.38 eV on average (76% of their mean size, or 3.7 decades in a rate at 250 °C), and rev-vdW-DF2 by 0.30 eV (59%). A second check judged r²SCAN+rVV10's mean errors by pass marks that we fixed beforehand. Its measurements are mostly of small molecules, and its desorptions mostly of weakly bound ones, near 200 K. The 55 free-energy barriers to desorption from metals were 22% off, mostly too high, which passes, but is no better than guessing one value for all (rev-vdW-DF2 was 30% off, mostly too low, and misses). Without Au and Ag r²SCAN+rVV10's error is 32%, which would miss. The 31 on bare oxides and graphite were 18% off, which passes (rev-vdW-DF2 was 29% off, and misses). The 20 prefactors of desorption were 1.5 decades off, mostly too high, which only just passes, but is no better than guessing one value for all. The 16 free-energy barriers to a first reaction on metals were 26% off, mostly too low, which misses (rev-vdW-DF2 was 26% off, mostly too low, and misses). The 14 free-energy barriers to a layer's decomposition on metals were 51% off, mostly too high, which misses, and is no better than guessing one value for all (rev-vdW-DF2 was 50% off, and misses). The worst was four times too high, in a perfect layer that left its fragments no free site, and 3 more layers gave no value. The 10 chances that a precursor reacts at a collision were 4.2 decades off, too high in 8, which misses, and is no better than guessing one value for all (rev-vdW-DF2 was 4.0 decades off, too high in 8, and misses). About half of those references are our estimates from the dose that saturates a face, whereas the calculation is for its best site. The 12 chances that H₂ or CH₄ reacts at a collision with a metal were 1.6 decades off, too high in 12, which passes (rev-vdW-DF2 was 1.0 decades off, too high in 10, and passes). The 43 full layers' densities were 27% off, which misses. On metals the outcome was right for 42 of 43 molecules that react on heating, and 18 of 27 that leave whole, which misses. Another 5 of its slowest cases hadn't ended. No rate was checked for a precursor of Mo, Ru or Hf, on a native oxide, or for any precursor on a layer. The Si₃N₄ slab isn't in its lowest form. The values here count from the slab as it was prepared, unless they say otherwise.", "definitions": "Energies are electronic ones, in eV, with no zero-point term. A binding energy, a top and a reaction energy count from the surface and the molecule apart, and are negative where they lie lower. A reaction's top is its highest saddle, or what stands in for one, and its products may lie higher still. Its barrier is that top above the whole molecule's bound state, as it's given. No barrier was searched between that state and the gas or a path's start, so the desorption barrier is taken as the binding's size. A reaction's values are those of the site where its path was followed, and its product may lie lower at another. A table of the fastest reaction's rates takes each method's own fastest at each temperature. But on a layer each reaction's way in from the gas was followed too, and gives the top where it's the harder step. A layer's loss counts from the intact layer, with any co-reactant apart. It's that of one of the better-held molecules, so a weaker one may go sooner, and the last ones later. A method that has no value for it is given r²SCAN+rVV10's in the fates. Those and the uptakes are a freshly dosed layer's, before any co-reactant. A star marks what is bound to the surface, and ·H a molecule or ligand that has taken up a hydrogen.", "rates": {"about": "Rates are by transition-state theory, from each named method's energies on r²SCAN+rVV10's structures, with a value for each temperature. The spread is the range of the methods' logarithms. rev-vdW-DF2 and optB88-vdW are close kin, so their agreement shows little. Gases are ideal, with their translation, rigid rotation, symmetry number and spin. Calculated vibrations are r²SCAN+rVV10's harmonic ones, of the whole molecule and of the surface's light atoms that it engages. A small imaginary one counts as real, and any under 50 cm⁻¹ is raised to that. Vibrations from the clean face are r²SCAN+rVV10's harmonic ones for the same sort of state without the inhibitor, so they leave out any entropy that crowding takes. Estimated vibrations come from a rule of ours, which turns a gas's rigid motions into soft vibrations and is fitted to calculated ones, so their prefactors are only typical ones. On 919 calculated states, most of them outside that fit, it misses the free energy's thermal part by 12% on average (about 13-fold in a rate at 280 °C), and by far more with bulky ligands, so it's shifted to match a like calculated state where there is one. Every site is taken to cover 0.2 nm², to match the calculated one, to ignore its neighbours and to trap each molecule that strikes it while it's empty. Desorption follows from that by detailed balance. “At once” marks a constant over kT/h, about 10¹³ s⁻¹, where this theory fails and no spread is given. A reaction's rate is how fast an unreacted site is converted for good, if that were its only reaction. A product can fall back until its by-product leaves, or until a further step uses it up, which is assumed to take a second. Only the time that a site spends unreacted is counted, so a rate can exceed that step's. A reaction with no barrier, whose product lies below the bound molecule, is taken straight from the gas, with no wait as that molecule, so its rate is an upper limit. A layer's group that leaves as a molecule counts as lost only once it's in the gas. An H atom that splits off an arriving molecule on a metal is assumed not to return. The rate includes the wait for a molecule, so it can't exceed the collisions, and methods that all reach that limit may still differ on the barrier. Tunnelling, other conformers and a weakly bound molecule's free gliding are left out, so the spread isn't the whole error. These are single steps on an ideal face, and not rates of growth.", "celsius": [250, 400, 550], "pressures_Pa": {"precursor": 10, "inhibitor": 100, "co-reactant": 100}}, "surfaces": {"Mo(110)": {"is": "bare Mo(110)", "work_function_eV": {"r²SCAN+rVV10": 4.74}}, "Si₃N₄": {"is": "amorphous Si₃N₄ with 4.3 NH₂ and 4.3 NH per nm²", "note": "This is one patch of 1.2 nm² of one glass, whose sites differ from each other and from other patches'. Its top has tetrahedra that share an edge, which may be unusually reactive.", "slab's_band_edges_from_the_vacuum_eV": {"r²SCAN+rVV10": {"highest_filled": -4.53, "lowest_empty": -0.76}, "HSE06-D3(BJ)": {"highest_filled": -5.15, "lowest_empty": -0.75}}}}, "precursor_on_the_clean_surfaces": {"Mo(110)": {"cell": "1.12 nm², 64 atoms before the gas, 3×3 k-points and 540 eV", "doubts": ["Some of these results are doubtful; see the notes after them."], "whole_molecule": {"held_by": "4 bonds between its Mo and the face's Mo, 4 bonds between its O and the face's Mo and 5 bonds between its Cl and the face's Mo", "shortest_distances_Å": {"its Mo to the face's Mo": 2.39, "its O to the face's Mo": 1.91, "its Cl to the face's Mo": 2.51}, "its_most_stretched_bond": "Mo–Cl, by 27%", "bader_charge_of_the_bound_molecule_e": -2.42, "binding_energy_eV": {"r²SCAN+rVV10": -5.06, "rev-vdW-DF2": -4.54, "optB88-vdW": -4.52, "spread": "0.54 eV (11%)"}, "vibrations": "calculated", "desorption": {"log10_prefactor_per_second_at_400_C": 17.6, "log10_rate_constant_per_second": {"r²SCAN+rVV10": [-30.1, -19.5, -12.7], "rev-vdW-DF2": [-25.1, -15.5, -9.5], "optB88-vdW": [-24.9, -15.4, -9.4], "spread": [5.2, 4.1, 3.3]}}}, "fastest_reaction_by_r²SCAN+rVV10_at_400_C": {"equation": "MoO₂Cl₂ → MoO₂Cl* + Cl*", "doubts": ["Some of these results are doubtful; see the notes after them."], "sort": "scission of its Mo–Cl bond", "bader_charge_of_the_gas's_atoms_at_its_end_e": -2.71, "reaction_energy_eV": {"r²SCAN+rVV10": -5.98, "rev-vdW-DF2": -5.35, "optB88-vdW": -5.3, "spread": "0.68 eV (11%)"}, "vibrations": "calculated", "notes_on_the_results": {"doubts": ["No barrier was found on the path to its product, so its rate is an upper limit.", "Its reaction energy is that of a lower form of the product, to which no way was calculated."]}}, "other_reactions": [{"equation": "MoO₂Cl₂ → MoOCl* + O* + Cl*, in which further bonds part too", "doubts": ["Some of these results are doubtful; see the notes after them."], "r²SCAN+rVV10": {"reaction_energy_eV": -6.15}, "notes_on_the_results": {"doubts": ["Another proposed path, which might be lower, came to nothing in DFT.", "One of its bonds parts where no saddle was located, so its saddle is that of another stage.", "Bonds other than its own changed too, and the energies include that."]}}], "notes_on_the_results": {"doubts": ["The bound molecule has a bond far longer than in the gas (Mo–Cl, by 27%), so it's only loosely called whole.", "The single point of the bound molecule has a force of 0.18 eV/Å, where the run that made its structure had 0.02. That run had no spin, and the single point has moments."]}}, "Si₃N₄": "It isn't given here."}, "inhibitor_on_the_clean_surfaces": {"Mo(110)": {"cell": "1.12 nm², 64 atoms before the gas, 3×3 k-points and 510 eV", "whole_molecule": {"held_by": "9 bonds between its C and the face's Mo and 4 bonds between its N and the face's Mo", "shortest_distances_Å": {"its C to the face's Mo": 2.19, "its N to the face's Mo": 2.18}, "its_most_stretched_bond": "N–N, by 11%", "bader_charge_of_the_bound_molecule_e": -1.73, "binding_energy_eV": {"r²SCAN+rVV10": -4.09, "rev-vdW-DF2": -3.72, "optB88-vdW": -3.49, "spread": "0.60 eV (15%)"}, "vibrations": "calculated", "desorption": {"log10_prefactor_per_second_at_400_C": 19.1, "log10_rate_constant_per_second": {"r²SCAN+rVV10": [-20.4, -11.6, -6.0], "rev-vdW-DF2": [-16.8, -8.8, -3.7], "optB88-vdW": [-14.6, -7.1, -2.4], "spread": [5.8, 4.5, 3.6]}}}, "fastest_reaction_by_r²SCAN+rVV10_at_400_C": {"equation": "benzotriazole → C₆H₄N₃* + H*, by C–H scission", "doubts": ["Some of these results are doubtful; see the notes after them."], "sort": "scission of one of its C–H bonds", "lengths_at_its_top_Å": {"C–H, parting": 1.59}, "bader_charge_of_the_gas's_atoms_at_its_end_e": -2.37, "vibrations": "calculated and estimated", "log10_prefactor_per_second_at_400_C": 13.3, "notes_on_the_results": {"doubts": ["By r²SCAN+rVV10 at 400 °C its H could return within a second, so its rate holds only if that H is carried off."]}}, "other_reactions": [{"equation": "benzotriazole → C₆H₅N₃*, with its ring open"}, {"equation": "benzotriazole → C₆H₄N₃* + H*, by N–H scission", "doubts": ["Some of these results are doubtful; see the notes after them."], "notes_on_the_results": {"doubts": ["Its reaction energy is that of a lower form of the product, to which no way was calculated."]}}]}, "Si₃N₄": {"whole_molecule": {"held_by": "1 hydrogen bond between its H and the face's N and 1 hydrogen bond between its N and the face's H", "shortest_distances_Å": {"its H to the face's N": 1.96, "its N to the face's H": 2.17}, "bader_charge_of_the_bound_molecule_e": -0.03, "binding_energy_eV": {"r²SCAN+rVV10": -1.09, "rev-vdW-DF2": -1.03, "optB88-vdW": -1.2, "HSE06-D3(BJ)": -1.16, "ωB97M-V": -1.14, "spread": "0.17 eV (16%)"}, "vibrations": "calculated", "desorption": {"log10_prefactor_per_second_at_400_C": 16.9, "log10_rate_constant_per_second": {"r²SCAN+rVV10": [7.7, 9.8, 11.1], "rev-vdW-DF2": [8.2, 10.2, 11.4], "optB88-vdW": [6.7, 9.0, 10.4], "HSE06-D3(BJ)": [7.0, 9.2, 10.6], "ωB97M-V": [7.2, 9.4, 10.7], "spread": [1.5, 1.2, 1.0]}}}, "fastest_reaction_by_r²SCAN+rVV10_at_400_C": {"equation": "NH₂* + benzotriazole → C₆H₄N₃* + NH₃", "doubts": ["Some of these results are doubtful; see the notes after them."], "sort": "condensation of its N–H with the face's N–H group", "lengths_at_its_top_Å": {"N–H, parting": 2.52, "H–N, forming": 1.01, "Si–N, forming": 1.85}, "desorption_barrier_of_the_by_product_eV": {"r²SCAN+rVV10": 0.53, "rev-vdW-DF2": 0.49, "optB88-vdW": 0.54, "HSE06-D3(BJ)": 0.54, "ωB97M-V": 0.52, "spread": "0.05 eV (9%)"}, "vibrations": "calculated", "log10_prefactor_per_second_at_400_C": 12.9, "notes_on_the_results": {"doubts": ["Its saddle is very loose, or another motion's."]}}, "other_reactions": [{"equation": "benzotriazole → C₆H₄N₃* + H*, by N–H scission, opening one of the face's Si–N bonds", "notes_on_the_results": {"doubts": ["At 400 °C its product mostly falls back."]}}]}}, "inhibitor_layers": {"Mo(110)": {"form": "a layer of C₆H₅N₃ from benzotriazole, held by N–Mo and C–Mo bonds (benzotriazole → C₆H₅N₃*)", "molecules_in_the_cell": 3, "molecules_per_nm2": 2.0, "height_Å": 2.8, "bonds_to_the_face": {"C–Mo": {"for_each_molecule": 8.0, "mean_Å": 2.45}, "N–Mo": {"for_each_molecule": 6.3, "mean_Å": 2.16}}, "share_of_the_face_hidden_from_above": 0.85, "widest_opening_from_above_Å": 1.9, "widest_opening_with_one_missing_Å": 7.2, "energy_of_adding_the_first_eV": {"r²SCAN+rVV10": -6.18, "rev-vdW-DF2": -5.77, "optB88-vdW": -5.56, "spread": "0.62 eV (10%)"}}, "Si₃N₄": {"form": "a layer of C₆H₄N₃ from benzotriazole, held by N–Si bonds, in place of some of the face's NH₂ (benzotriazole + NH₂* → C₆H₄N₃* + NH₃)", "molecules_in_the_cell": 4, "molecules_per_nm2": 3.4, "height_Å": 5.2, "bonds_to_the_face": {"N–Si": {"for_each_molecule": 1.0, "mean_Å": 1.82}}, "hydrogen_bonds": {"the face's N–H to its N": {"for_each_molecule": 1.0, "mean_Å": 2.01}}, "share_of_the_face_hidden_from_above": 0.81, "widest_opening_from_above_Å": 2.6, "widest_opening_with_one_missing_Å": 3.7, "face's_protons_left_in_the_cell": {"N–H": 7}, "energy_of_adding_the_first_eV": {"r²SCAN+rVV10": -0.5, "rev-vdW-DF2": -0.49, "optB88-vdW": -0.61, "HSE06-D3(BJ)": -0.56, "ωB97M-V": -0.54, "spread": "0.12 eV (24%)"}, "loss_by_heat": {"equation": "C₆H₄N₃* + H* → benzotriazole", "doubts": ["Some of these results are doubtful; see the notes after them."], "reaction_energy_with_the_by_product_in_the_gas_eV": {"r²SCAN+rVV10": 3.75, "rev-vdW-DF2": 3.48, "optB88-vdW": 3.74, "HSE06-D3(BJ)": 3.89, "ωB97M-V": 3.9, "spread": "0.42 eV (11%)"}, "vibrations": "calculated", "log10_rate_per_molecule_per_second": {"r²SCAN+rVV10": [-19.4, -11.4, -6.5], "rev-vdW-DF2": [-16.5, -9.4, -5.1], "optB88-vdW": [-19.0, -11.0], "HSE06-D3(BJ)": [-21.1, -12.7, -7.5], "ωB97M-V": [-21.4, -12.8, -7.6]}, "notes_on_the_results": {"doubts": ["Its path passes through a minimum at -0.18 eV in r²SCAN+rVV10, and its rate includes the wait there, with another state's vibrations standing in for that minimum's.", "Its saddle is very loose, or another motion's.", "The layer is crowded, in that its weakest molecule gains 0.5 eV less than a lone one in r²SCAN+rVV10. Any one molecule's loss can relieve that, so a fast loss may only thin the layer."]}}, "loss_by_H₂": {"equation": "C₆H₄N₃* + H₂ → benzotriazole + H*", "doubts": ["Some of these results are doubtful; see the notes after them."], "reaction_energy_with_the_by_product_in_the_gas_eV": {"r²SCAN+rVV10": 1.2, "rev-vdW-DF2": 1.09, "optB88-vdW": 1.36, "HSE06-D3(BJ)": 1.19, "ωB97M-V": 1.32, "spread": "0.27 eV (22%)"}, "vibrations": "calculated", "log10_rate_per_molecule_per_second": {"r²SCAN+rVV10": [-18.9, -14.0, -10.8], "rev-vdW-DF2": [-18.5, -13.7, -10.6], "optB88-vdW": [-19.2, -14.2, -11.0], "HSE06-D3(BJ)": [-18.5, -13.7, -10.6], "ωB97M-V": [-20.7, -15.4, -12.0], "spread": [2.2, 1.7, 1.4]}, "notes_on_the_results": {"doubts": ["The layer is crowded, in that its weakest molecule gains 0.5 eV less than a lone one in r²SCAN+rVV10. Any one molecule's loss can relieve that, so a fast loss may only thin the layer."]}}}}, "precursor_on_a_full_layer": {"Mo(110)": {"cell": "1.54 nm², with 130 atoms in the slab and its layer, 2×2 k-points and a cutoff of 540 eV", "not_searched": ["No further reaction was searched, since in the learned potential the precursor reacts freely with the face itself."], "whole_molecule": {"held_by": "bonding of its Mo to an inhibitor's N, bonding of its O to the face's Mo and bonding of its Mo to the face's Mo", "shortest_distances_Å": {"its O to the face's Mo": 2.09, "its Mo to an inhibitor's N": 2.09}, "height_of_its_Mo_above_the_undisturbed_layer's_highest_heavy_atom_Å": 0.7, "bader_charge_of_the_bound_molecule_e": -1.02, "binding_energy_eV": {"r²SCAN+rVV10": -3.21, "rev-vdW-DF2": -2.73, "optB88-vdW": -2.85, "spread": "0.48 eV (15%)"}, "vibrations": "estimated", "desorption": {"log10_prefactor_per_second_at_400_C": 18.2, "log10_rate_constant_per_second": {"r²SCAN+rVV10": [-11.7, -5.0, -0.8], "rev-vdW-DF2": [-7.1, -1.4, 2.1], "optB88-vdW": [-8.2, -2.3, 1.4], "spread": [4.6, 3.6, 2.9]}}}, "fastest_reaction_by_r²SCAN+rVV10_at_400_C": {"equation": "MoO₂Cl₂ → MoO₂Cl* + Cl*", "doubts": ["Some of these results are doubtful; see the notes after them."], "sort": "scission of its Mo–Cl bond", "reaction_energy_eV": {"r²SCAN+rVV10": -2.95, "rev-vdW-DF2": -2.47, "optB88-vdW": -2.38, "spread": "0.57 eV (19%)"}, "vibrations": "from the clean face and estimated", "notes_on_the_results": {"doubts": ["No barrier was found on the path to its product. By r²SCAN+rVV10 at 400 °C its product mostly falls back, so its rate rests on the assumed further step, and would be higher if that is quicker.", "That nothing hinders its way from the gas is the learned potential's finding alone.", "The search moved inhibitors by up to 1.7 Å across the face, and the energies include that. No barrier to those moves was calculated, so the layer may block more than this shows."]}}, "other_reactions": [{"equation": "MoO₂Cl₂ → its products* (Mo–Cl parted)", "doubts": ["Some of these results are doubtful; see the notes after them."], "r²SCAN+rVV10": {"reaction_energy_eV": -1.65}, "notes_on_the_results": {"doubts": ["No barrier was found.", "At 400 °C its product mostly falls back.", "That nothing hinders its way from the gas is the learned potential's finding alone."]}}]}, "Si₃N₄": {"whole_molecule": {"held_by": "bonding of its Mo to the face's N and hydrogen bonding of its O to the face's H", "shortest_distances_Å": {"its O to the face's H": 2.02, "its Mo to the face's N": 2.32}, "height_of_its_Mo_above_the_undisturbed_layer's_highest_heavy_atom_Å": -3.2, "bader_charge_of_the_bound_molecule_e": -0.2, "binding_energy_eV": {"r²SCAN+rVV10": -0.81, "rev-vdW-DF2": -0.58, "optB88-vdW": -0.87, "HSE06-D3(BJ)": -0.96, "ωB97M-V": -0.88, "spread": "0.38 eV (47%)"}, "vibrations": "estimated", "desorption": {"log10_prefactor_per_second_at_400_C": 17.7, "log10_rate_constant_per_second": {"r²SCAN+rVV10": [9.9, 11.7, 12.7], "rev-vdW-DF2": [12.1, "at once", "at once"], "optB88-vdW": [9.3, 11.2, 12.4], "HSE06-D3(BJ)": [8.5, 10.5, 11.8], "ωB97M-V": [9.2, 11.1, 12.3], "spread": [3.6, null, null]}}}, "fastest_reaction_by_r²SCAN+rVV10_at_400_C": {"equation": "[C₆H₄N₃]* + MoO₂Cl₂ → Cl* + [C₆H₄N₃]MoO₂Cl, where the inhibitor's group is in square brackets", "doubts": ["Some of these results are doubtful; see the notes after them."], "sort": "an attack at the N that anchors the inhibitor, with a ligand going to the face's Si", "lengths_at_its_top_Å": {"Mo–Cl, parting": 2.78, "N–Si, parting": 2.63, "Mo–N, forming": 3.01, "Cl–Si, forming": 2.2}, "reaction_energy_with_the_by_product_in_the_gas_eV": {"r²SCAN+rVV10": 0.53, "rev-vdW-DF2": 0.5, "optB88-vdW": 0.67, "HSE06-D3(BJ)": 0.51, "ωB97M-V": 0.58, "spread": "0.17 eV (32%)"}, "vibrations": "estimated", "log10_prefactor_per_second_at_400_C": 13.2, "notes_on_the_results": {"doubts": ["Its saddle is so flat that the precursor's and the reacting atoms' vibrations show no unstable mode, so it may be only a shoulder.", "The surface without what leaves was built afresh from the undisturbed layer, which gave a lower form than the search's own. No path to that form was searched."]}}, "other_reactions": [{"equation": "N–H* + MoO₂Cl₂ → N–MoO₂Cl* + HCl", "doubts": ["Some of these results are doubtful; see the notes after them."], "r²SCAN+rVV10": {"reaction_energy_with_the_by_product_in_the_gas_eV": 0.46}, "notes_on_the_results": {"doubts": ["Its saddle wasn't followed down to the reactants and the products.", "At its path's end the by-product is still bonded to a five-fold atom, so that is only an intermediate, and a higher saddle may follow.", "Other bonds changed too, or an inhibitor was pushed up, and the energies include that."]}}]}}, "precursor_on_a_layer_with_one_molecule_missing": {"Mo(110)": {"cell": "1.54 nm², with 116 atoms in the slab and its layer, 2×2 k-points and a cutoff of 540 eV", "not_searched": ["No further reaction was searched, since in the learned potential the precursor reacts freely with the face itself."], "whole_molecule": {"held_by": "bonding of its Mo to the face's Mo, bonding of its O to the face's Mo, bonding of its Cl to the face's Mo and hydrogen bonding of its O to an inhibitor's H", "shortest_distances_Å": {"its O to the face's Mo": 2.1, "its Mo to the face's Mo": 2.63}, "height_of_its_Mo_above_the_undisturbed_layer's_highest_heavy_atom_Å": -0.2, "bader_charge_of_the_bound_molecule_e": -1.85, "binding_energy_eV": {"r²SCAN+rVV10": -4.98, "rev-vdW-DF2": -4.46, "optB88-vdW": -4.47, "spread": "0.52 eV (10%)"}, "vibrations": "estimated", "desorption": {"log10_prefactor_per_second_at_400_C": 18.2, "log10_rate_constant_per_second": {"r²SCAN+rVV10": [-28.7, -18.2, -11.6], "rev-vdW-DF2": [-23.8, -14.4, -8.5], "optB88-vdW": [-23.8, -14.4, -8.5], "spread": [4.9, 3.8, 3.1]}}}, "fastest_reaction_by_r²SCAN+rVV10_at_400_C": {"equation": "MoO₂Cl₂ → MoO₂Cl* + Cl*", "doubts": ["Some of these results are doubtful; see the notes after them."], "sort": "scission of its Mo–Cl bond", "reaction_energy_eV": {"r²SCAN+rVV10": -5.5, "rev-vdW-DF2": -5.03, "optB88-vdW": -5.03, "spread": "0.47 eV (9%)"}, "vibrations": "from the clean face and estimated", "notes_on_the_results": {"doubts": ["No barrier was found on the path to its product, so its rate is an upper limit.", "That nothing hinders its way from the gas is the learned potential's finding alone."]}}, "other_reactions": [{"equation": "MoO₂Cl₂ → its products* (Mo–Cl parted)", "doubts": ["Some of these results are doubtful; see the notes after them."], "r²SCAN+rVV10": {"reaction_energy_eV": -5.4}, "notes_on_the_results": {"doubts": ["No barrier was found.", "That nothing hinders its way from the gas is the learned potential's finding alone."]}}]}, "Si₃N₄": {"whole_molecule": {"held_by": "bonding of its Mo to an inhibitor's N and hydrogen bonding of its Cl to the face's H", "shortest_distances_Å": {"its Cl to the face's H": 2.42, "its Mo to an inhibitor's N": 2.25}, "height_of_its_Mo_above_the_undisturbed_layer's_highest_heavy_atom_Å": -3.3, "bader_charge_of_the_bound_molecule_e": -0.2, "binding_energy_eV": {"r²SCAN+rVV10": -1.2, "rev-vdW-DF2": -1.01, "optB88-vdW": -1.28, "HSE06-D3(BJ)": -1.4, "spread": "0.39 eV (32%)"}, "vibrations": "estimated", "desorption": {"log10_prefactor_per_second_at_400_C": 17.3, "log10_rate_constant_per_second": {"r²SCAN+rVV10": [7.1, 9.4, 10.8], "rev-vdW-DF2": [8.9, 10.8, 12.0], "optB88-vdW": [6.3, 8.8, 10.3], "HSE06-D3(BJ)": [5.2, 7.9, 9.6], "spread": [3.7, 2.9, 2.4]}}}, "other_reactions": [{"equation": "N–H* + MoO₂Cl₂ → N–MoO₂Cl* + HCl", "r²SCAN+rVV10": {"reaction_energy_with_the_by_product_in_the_gas_eV": 0.03}}]}}, "comparison": {"about": "These are calculated steps on ideal slabs, and no forecast of whether or where a film grows, even where the methods agree. A rule that we built on such steps called 22 of 50 published cases of selective deposition rightly (44%), where always saying “no selectivity” gets 25. What follows comes from the same states as the rates above. The precursor's uptake is how often an empty site gains it for at least a second. Where the bound molecule stays that long, every collision is assumed to count, less any that a calculated saddle before that state turns back. Otherwise it's the collisions times the chance of its likeliest reaction that leaves its central atom there. It has a range where a product can fall back or carry that atom off, or where the whole molecule, if it ignored its neighbours, would fill most sites but leaves within a second, as the further step that uses that state up takes a second or no time. Where r²SCAN+rVV10 has a by-product leave within that second, its calculated exit is the further step, and gives no range. By our own criterion the inhibitor stays where a lone molecule takes the layer's form within 100 s at 100 Pa, and then can't return to the gas within a second. A form that loses an H to a metal, or an acidic one to a bare metallic nitride's N or a metal's adsorbed O (whose hop to the metal is assumed), stays instead unless it's over 0.2 eV uphill in free energy, with that H adsorbed or gone as H₂ at 0.1 Pa, and always where we lack the H's energy. The layer is then taken to be complete, unless heat removes one of its molecules, or takes one over the top of a scission on a metal (other than a β hydrogen's), within a second, which may only thin it, and the precursor then has no rate. Nor has it where a form that wouldn't last crosses such a top, or loses one of two fragments other than H, sooner than it returns to the gas. Otherwise, where no form stays the surface is taken to be clean, though a few molecules may still break there, and where only another form does, whose layer wasn't calculated, the precursor has no rate. A layer is full by our own cut-off on what a further molecule gains, and a missing molecule's site is as it was before the inhibitor came. Further bonds, cross-links and reactions of a molecule's leftover ligands are left out, and only a few sorts of loss were searched. A form that has given off a by-product is assumed not to return, though on a hydroxylated oxide it might, by taking a neighbouring OH's proton.", "the_inhibitor's_fate": {"Mo(110)": {"note": "These leave out its decomposition, which has no calculated rate.", "r²SCAN+rVV10": ["stays unless it decomposes", "stays unless it decomposes", "stays unless it decomposes"], "rev-vdW-DF2": ["stays unless it decomposes", "stays unless it decomposes", "stays unless it decomposes"], "optB88-vdW": ["stays unless it decomposes", "stays unless it decomposes", "stays unless it decomposes"]}, "Si₃N₄": {"r²SCAN+rVV10": ["stays", "stays", "stays"], "rev-vdW-DF2": ["stays", "stays", "stays"], "optB88-vdW": ["stays", "stays", "stays"], "HSE06-D3(BJ)": ["stays", "stays", "stays"], "ωB97M-V": ["stays", "stays", "stays"]}}, "at_400_C": {"the inhibitor": "By r²SCAN+rVV10, on Mo(110) the inhibitor stays unless it decomposes, and on Si₃N₄ it stays. On Mo(110) one more molecule would still lower the free energy, by about 1.0 eV, so a real layer is probably denser, and may block better. On Mo(110) no rate is given for the layer's loss by heat or H₂. The film's own surface is like Mo(110), so in this model further doses of the inhibitor would fare on the film as they do there."}}, "run_times": {"about": "Measured hours of all the calculations that this pair draws on, most of which other records share. A card is a GPU.", "programs": ["dft", "dft", "PET-MAD-S 1.6.0", "simple-dftd3 1.7"], "r²SCAN+rVV10": {"core_hours": 698.59}, "rev-vdW-DF2": {"core_hours": 99.95}, "optB88-vdW": {"core_hours": 85.02}, "HSE06-D3(BJ)": {"core_hours": 21.3, "card_hours": 0.14}, "ωB97M-V": {"core_hours": 14.83, "card_hours": 0.28}, "searches, and other runs": {"core_hours": 431.49, "card_hours": 0.24}}}